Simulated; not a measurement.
{"formula": "V4MoMn", "space_group": "P4/mmm", "property": "magnetocrystalline anisotropy and orbital moments", "method": {"name": "r²SCAN with spin–orbit coupling, in the projected form, by second variation, summed by tetrahedra", "program": "dft", "known_error": "On 20 ferromagnetic metals in our tests, given their measured structures and orders, it had the measured easy direction for 16 and the anisotropy constant within a factor of two for 10, but another order can reverse its sign. r²SCAN has no unique form for spins that can tilt. On 60 random magnets with small cells, in the DFT code but with smearing, older PAW data and coarser k-meshes, the spin–orbit part in its multicollinear form, which we trust less, differed from the projected form's by a median of 21%, and had the other sign for 6. In the projected form, second variation came within 10% of self-consistent runs for 56 of the 58 of those that had both."}, "notes": ["The anisotropy is for 0 K, and includes the dipolar energy. We haven't tested the orbital moments against measurements.", "The remaining notes are on the crystal's structure and ground state.", "r²SCAN can give a metal moments that are too large, or that the real one lacks, and can choose the wrong order."], "structure": {"cell": {"a": 2.986, "c": 9.028}, "sites": [["V", "2g", 0, 0, 0.3391], ["V", "2h", 0.5, 0.5, 0.1701], ["Mo", "1a", 0, 0, 0], ["Mn", "1d", 0.5, 0.5, 0.5]], "relaxed_in": "r²SCAN", "starting_structure": "a calculated one from the Open Quantum Materials Database"}, "values": {"anisotropy_constant_MJ_per_m3": -0.039, "anisotropy_energy_meV_per_magnetic_atom": -0.0065, "easy_plane_at_right_angles_to": "c", "direction_is_clear_of_the_k_point_error": false, "orbital_moments_μB": {"spins along c": {"V1": -0.024, "V2": -0.008, "Mn": 0.01}, "spins along a": {"V1": -0.024, "V2": -0.007, "Mn": 0.009}}}, "ground_state": {"method": "r²SCAN", "program": "dft", "energy_above_hull_meV_per_atom": 28, "magnetic_order": "antiferromagnetic", "kind_of_order_is_decided_in_this_method": false}, "notes_on_the_results": {"notes": ["In the calculated order, spins are opposed in all of the Mn–V1 pairs at 2.56 Å and in none of the V1–V1 pairs at 2.90 Å. An element's sites are numbered as they come in the structure. The real crystal's pattern can be another.", "Spin–orbit coupling is added to the collinear state by second variation. In r²SCAN the spin moments within atomic spheres are V1 ±1.18, V2 ±0.39, Mn ±2.20 μB. The magnetic atoms are taken to be those of V1 and Mn.", "The spins come out lying in the plane at right angles to c. Along c they cost 0.0065 meV per magnetic atom more, so K = −0.039 MJ/m³, to within about 0.050 from the k-points and how they are summed. K is too near its error, so which direction is easier isn't settled.", "In meV per magnetic atom, the energy along a less that along c is made of −0.0172 from spin–orbit coupling in second variation with smearing, +0.0169 from removing the smearing and −0.0061 from the dipolar fields between the atoms (without a sample's shape). Half the change in each element's spin–orbit energy is V +0.0019, Mo −0.0039, Mn −0.0149. That splits what two elements cause together equally between them, and would add up to the first part if second order were exact. The shares leave out what removing the smearing adds, so they are at best a rough guide to which element causes the anisotropy.", "Orbital moments are means over a site's atoms, projected on orthogonalised (Löwdin) atomic orbitals, in second variation, and positive where parallel to the atom's spin.", "The dipolar part is summed over the spin density of the run without spin–orbit coupling. It leaves out each atom's field on itself, taking an atom to be all the points that lie nearest to it. With touching spheres as the atoms, it would be −0.0057 meV per magnetic atom, in place of −0.0061.", "In its projected form, r²SCAN sees the spin density only along the direction that is being tested, so a tilt of the spins away from that direction has no exchange field.", "The finest k-mesh has 1,936 points. The directions' energies are summed on it by tetrahedra, which have no smearing but converge more slowly with the k-mesh. The density, the spin and orbital moments and the elements' shares have a Gaussian smearing of 0.1 eV. The PAW data and the cutoff, of 528 eV, are the defaults of the DFT code."]}, "run_times": {"this_property": ["r²SCAN single point (12 atoms, 242 k-points, spin-polarised): 30 s on 4 vCPUs (Intel Xeon).", "NumPy and SciPy, dipolar sum over the spin density: 5 s on 4 vCPUs (Intel Xeon).", "r²SCAN single point with force-theorem magnetic anisotropy, continued from the converged state, 2 runs (12 atoms, 242 k-points, spin-polarised): 2.1 min and 5.8 min (1,936-point k-mesh for the non-self-consistent bands) on 4 vCPUs (Intel Xeon).", "Together these used 34 vCPU-minutes."]}}